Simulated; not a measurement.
{"formula": "MnNbPdSe4", "space_group": "Cm", "property": "band gap", "method": {"name": "HSE06, without phonons or spin–orbit coupling", "program": "dft", "known_error": "In our tests HSE06 left no gap in two magnets that are measured to have one of about 1 eV or more."}, "notes": ["The calculation keeps the crystal's symmetry, so it could miss a gap that needs orbitals or charges to order, or atoms to pair.", "The remaining notes are on the crystal's structure and ground state.", "Without a U, r²SCAN can turn an insulating sulfide or selenide with moments into a metal, as r²SCAN did GaV₄S₈ in our tests, though most such metals had no gap in HSE06 either.", "r²SCAN can give a metal moments that are too large, or that the real one lacks, and can choose the wrong order."], "caution": "The crystal's structure or ground state is in some doubt; see the notes after the results.", "structure": {"cell": {"a": 13.757, "b": 3.532, "c": 6.754, "beta": 116.57}, "sites": [["Mn", "2a", 0, 0, 0], ["Pd", "2a", 0.2258, 0, 0.1184], ["Nb", "2a", 0.7455, 0, 0.7857], ["Se", "2a", 0.0959, 0, 0.7038], ["Se", "2a", 0.3648, 0, 0.7018], ["Se", "2a", 0.6354, 0, 0.2719], ["Se", "2a", 0.8709, 0, 0.1914]], "relaxed_in": "r²SCAN", "starting_structure": "a calculated one from the Open Quantum Materials Database"}, "values": {"band_gap_eV": 0.0}, "ground_state": {"method": "r²SCAN", "program": "dft", "energy_above_hull_meV_per_atom": 118, "band_gap_eV": 0.0, "magnetic_order": "antiferromagnetic"}, "notes_on_the_results": {"notes": ["The remaining notes are on the crystal's structure and ground state.", "In its magnetic order, a distortion shifts atoms by up to 0.01 Å, which is averaged out in the structure that is given."]}, "run_times": {"this_property": ["HSE06 single point with band energies, 2 runs (14 atoms, 60 k-points, bands at 15 k-points, spin-polarised): 2.9 to 3.6 min each on 32 vCPUs (AMD EPYC).", "PBEsol+U single point, 6 runs (14 atoms, 8 k-points, spin-polarised): 10 to 15 s each on 4 vCPUs (Intel Xeon), summing to 67 s.", "PBEsol+U search for the lowest filling of the orbitals (14 atoms, 8 k-points, spin-polarised, light settings): 2.3 min on 4 vCPUs (Intel Xeon).", "Together these used 3.7 vCPU-hours."]}}